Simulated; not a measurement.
{"formula": "Cu3Ge", "space_group": "Pmmn", "property": "Seebeck coefficient against doping and temperature", "of": {"carriers": "electrons"}, "method": {"name": "Boltzmann equation at a constant relaxation time, on HSE06's bands with spin–orbit coupling, as our own script fitted them to its levels and r²SCAN's", "program": "The DFT code and BoltzTraP2 26.3.1", "known_error": "In our tests on five undoped semimetals at 300 K, it had the wrong sign in two, and missed the measured coefficients by 8 to 79 μV/K, while it gave another, Fe₂VAl, a false gap of about 1 eV. In later tests with the DFT code on ScAs and WSi₂, whose bands overlap by over 1 eV, it had the right signs, and missed their small coefficients by up to 7 μV/K. Our only test on a doped crystal whose bands overlap by over 0.1 eV in r²SCAN was Cu₃SbSe₄, which is really a semiconductor, and there it missed measured coefficients by up to 370 μV/K."}, "notes": ["Each mass is that of one parabolic band with as many electrons and the same conductivity or Seebeck coefficient. Those are of the electrons alone, and count the undoped crystal's own among them. The Seebeck mass is null where no such band was found.", "The values without an axis are for grains of all orientations side by side.", "While one sign of carrier conducts, the coefficient depends on how the relaxation time changes with energy, and not on its length. The second set of values has scattering in proportion to the density of states, which in doped crystals missed measurements by more, nearly always falling short, and sometimes had the wrong sign. Among undoped semimetals it had the measured sign in CoSi, NbP, NbAs, TaAs and ScAs, but on r²SCAN's bands not in Fe₂VAl.", "Doping only moves the Fermi level in the static crystal's bands, which is crude at 10²¹ per cm³. Phonon drag and polarons are left out, and whether the crystal can be so doped or so heated isn't calculated."], "caution": "Some of these results are doubtful; see the notes after them.", "structure": {"origin_choice": 2, "cell": {"a": 4.173, "b": 5.237, "c": 4.527}, "sites": [["Cu", "2a", 0.25, 0.25, 0.1648], ["Cu", "4e", 0.25, 0.0014, 0.6638], ["Ge", "2b", 0.25, 0.75, 0.1755]], "relaxed_in": "r²SCAN", "starting_structure": "a calculated one from the Materials Project"}, "values": {"seebeck_coefficient_microvolt_per_K": null}, "ground_state": {"method": "r²SCAN", "program": "dft", "energy_above_hull_meV_per_atom": 15, "magnetic_order": "none"}, "notes_on_the_results": {"notes": ["The fit to HSE06's levels misses by more than our check allows. The interpolation misses further points by about 73 meV, which is more than our check allows. So the figures are only a guide, and aren't counted as this crystal's values.", "The bands are r²SCAN's, corrected by a fit to HSE06's own levels at 68 k-points. Near the edges the fit misses a point that is left out of it by about 60 meV, on average.", "The bands have an overlap of 4.68 eV, against an overlap of 3.56 eV in r²SCAN with spin–orbit coupling. A narrow gap or an overlap can change much with the method, and these results with it. HSE06 was made self-consistent on a thin k-mesh, which can widen a narrow gap by about 0.05 eV.", "Within 0.3 eV of their bottom, the conduction bands have minima at the zone-boundary point k = (0.5, 0.5, 0.5) (one valley). Here k is in the reciprocal axes of the conventional cell. Near the valence band's top the fit misses one of HSE06's own levels by 72 meV. Valleys with a barrier of under 15 meV between them count as one.", "BoltzTraP2 interpolated the bands from 830 k-points that symmetry leaves distinct, and misses further points in and around the overlap by about 73 meV.", "If the real crystal has a gap, even HSE06 may leave it too narrow or closed, since the structure was relaxed without one, which can move the bonds that set it.", "The undoped crystal's own electrons and holes change the coefficient by 10 μV/K or more up to 10²¹ per cm³ at 300 K, up to 10²¹ at 600 K and up to 10²¹ at 900 K, and the second set's often at heavier doping and lower temperature too. Those values, of which some even have their sign reversed, hang on the overlap, and on giving electrons and holes the same relaxation time.", "The undoped values hang on the overlap, and the coefficient above all on the assumption that electrons and holes have the same relaxation time. At 300, 600 and 900 K the two sets disagree even in its sign, so the bands alone don't settle it.", "No doping that was calculated gives the coefficient the carriers' own sign, so they have no power factor."]}, "run_times": {"this_property": ["r²SCAN+SOC single point with band energies, 15 runs (8 atoms, 504 k-points): from 16 s (bands at 77 k-points) to 28 s (bands at 86 k-points) on 16 vCPUs (AMD EPYC), summing to 5.5 min.", "Gaussian-process model of a hybrid's correction to the bands, 5 runs: 1 to 2 s each on 4 vCPUs (Intel Xeon), summing to 6 s.", "HSE06+SOC single point with band energies, 4 runs (8 atoms, 32 k-points, light settings): from 4.0 min (bands at 12 k-points) to 6.0 min (bands at 18 k-points) on 16 vCPUs (AMD EPYC), summing to 19 min.", "BoltzTraP2, band interpolation and Boltzmann transport (8 atoms, 29 bands, 830 irreducible k-points): 60 s on 4 vCPUs (Intel Xeon).", "BoltzTraP2, band interpolation and search for valleys (8 atoms, 29 bands, 830 irreducible k-points): 31 s on 4 vCPUs (Intel Xeon).", "Together these used 6.7 vCPU-hours."]}}